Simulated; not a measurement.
{"fragment": "CH4", "formula": "CH4", "face": "Mo(111)", "about": "Part of a network of reactions for the thermal atomic layer deposition of Mo on itself. The slab was cut from the crystal at rev-vdW-DF2's lattice (a = 3.149 Å), and is 9.7 Å thick, with its lowest 50% of atoms held. In rev-vdW-DF2 its surface energy is 8% above that of the lowest face that was tried, (110). In rev-vdW-DF2's tests of this slab with Cl, CO and an adatom, a finer k-mesh than the energies' moved an energy of adsorption by up to 0.03 eV (1.5%), a wider cell (where the site was the same) by 0.010 eV (0.6%), and more held layers by 0.06 eV (3.7%), where the percentages are of those energies' mean size.", "method": "Plane-wave PAW DFT. rev-vdW-DF2 made the structures and vibrations, from starts that learned potentials proposed, and r²SCAN+rVV10, optB88-vdW and RPBE are single points on those structures. optB88-vdW is close kin to rev-vdW-DF2, so their agreement shows little, and RPBE has no dispersion, so it binds large fragments too weakly. A star marks what is adsorbed. Each fragment is alone in its cell on a clean face, where a film that grows is crowded and rough. Energies are electronic, with no zero-point energy unless they say so. The slab is Mo84, with its lowest 42 atoms held, in a cell of 1.20 nm² by 27.5 Å, with a dipole correction. Its k-mesh is 2×2 shifted for structures and 3×3 shifted for energies, which are extrapolated from a Gaussian smearing of 0.2 eV. Each energy had a search for lower electronic states. rev-vdW-DF2's also tested for a magnet, and the other methods have spin only where it found one. Free molecules and solids were relaxed in rev-vdW-DF2 too, in cells and meshes of their own, and each method has one cutoff for them and the slab. Atoms count as bonded within 1.22 times the sum of their covalent radii plus 0.1 Å, and hollows of different stacking aren't told apart. Wavenumbers are with the slab held still, so by the reduced mass the stretch of a bond to one of its atoms is too low, by up to about half where that atom is much the lighter.", "search": "The learned potential PET-MAD relaxed 32 starts, which were made by docking it at random sites. It then tried 16 changes to the lowest. Another learned potential relaxed 96 more starts. DFT relaxed 5 of the proposed structures.", "known_errors": ["Against 9 binding energies of H, O and small molecules on Ru, Rh and Ir, derived from measurements, the mean absolute error was 0.33 eV (29% of the mean size) in rev-vdW-DF2, 0.49 (43%) in r²SCAN+rVV10, 0.33 (29%) in optB88-vdW and 0.29 (25%) in RPBE. In rev-vdW-DF2, all of them were too strong. RPBE's error is mostly that of NH₃ and two alkanes, which it binds too weakly or not at all. In rev-vdW-DF2, 7 differences between them of over 0.2 eV (0.61 on average) were 25% off, and 100% had the right sign. So rev-vdW-DF2 missed our pass mark (0.2 eV and 25%, with differences under 50% off and 85% right in sign). Trends between faces are barely tested. No measured case had a halogen, a precursor or a large ligand, or was on Mo or a compound.", "A random 75 early fragments were searched again, about three times as hard and from another seed. In rev-vdW-DF2 that found a state over 0.1 eV lower (3% of a mean formation energy) in 6 of them, by at most 0.8 eV. The larger ones among them had had about 50 to 65 starts on PET-MAD, where later ones have 112."], "adsorption_energy_eV": {"reaction": "CH4(g) → CH4*", "rev-vdW-DF2": -0.18, "r²SCAN+rVV10": -0.27, "optB88-vdW": -0.2, "RPBE": 0.12, "range": "0.39 eV, 203% of their mean size (0.09 eV without RPBE)", "signs": "differ, but only by RPBE's"}, "desorption": {"about": "Whole, by detailed balance with an ideal gas, assuming that every collision sticks with no barrier, on 15 sites a nm². It may react sooner. The adsorbate's atoms vibrate harmonically on a rigid slab, with imaginary modes and those under 50 cm⁻¹ raised to that, which understates the entropy of what is loosely bound.", "°C": [200, 300, 400], "rev-vdW-DF2_zero_point_change_on_adsorbing_eV": 0.02, "free_energy_of_adsorption_at_10_Pa_eV": {"rev-vdW-DF2": [0.66, 0.82, 0.98], "r²SCAN+rVV10": [0.57, 0.74, 0.9], "optB88-vdW": [0.64, 0.8, 0.96]}, "log10_rate_constant_per_s": {"rev-vdW-DF2": [11.3, 11.5, 11.6], "r²SCAN+rVV10": [10.4, 10.7, 10.9], "optB88-vdW": [11.1, 11.3, 11.4], "range": [0.9, 0.8, 0.7]}, "unbound_at_this_structure_or_too_weakly_bound_for_a_rate_in": ["RPBE"]}, "in_rev-vdW-DF2": {"bonded": "no bond to the slab", "bonds_to_the_slab_Å": "none, and the nearest contact is 2.46 Å", "own_bonds_Å": {"C1–H2": 1.11, "C1–H3": 1.1, "C1–H4": 1.1, "C1–H5": 1.11}, "bader_charge_e": -0.03, "bader_charges_e": {"C1": -0.06, "H2": -0.02, "H3": 0.03, "H4": 0.03, "H5": -0.02}, "work_function_eV": {"clean": 4.27, "with_it": 3.98}, "largest_move_of_a_slab_atom_Å": 0.03, "wavenumbers_cm-1": "34 38 46 73 125 304 1217 1293 1313 1472 1505 2844 2923 3013 3068", "structure_Å": "C1 0.00 0.00 2.87; H2 -0.71 0.59 2.27; H3 -0.59 -0.61 3.57; H4 0.66 0.68 3.42; H5 0.61 -0.70 2.27"}, "run_times": ["a search for a fragment's poses with the learned potential PET-MAD (89 atoms): 110 s on 16 vCPUs (AMD EPYC).", "relaxations with a learned potential, and not DFT (89 atoms): 7 s on one shared H100.", "rev-vdW-DF2 relaxation of a slab, 6 runs (84 to 89 atoms): 71 to 977 s each on 16 vCPUs (AMD EPYC, Intel Xeon).", "rev-vdW-DF2 single point on a slab, with a search for lower electronic states, 3 runs (84 to 89 atoms): 73 to 595 s each on 16 vCPUs (AMD EPYC, Intel Xeon).", "r²SCAN+rVV10 single point on a slab, with a search for lower electronic states, 2 runs (84 to 89 atoms): 220 to 234 s each on 16 vCPUs (AMD EPYC).", "optB88-vdW single point on a slab, with a search for lower electronic states, 2 runs (84 to 89 atoms): 70 to 211 s each on 16 vCPUs (AMD EPYC, Intel Xeon).", "RPBE single point on a slab, with a search for lower electronic states, 2 runs (84 to 89 atoms): 63 to 80 s each on 16 vCPUs (AMD EPYC).", "rev-vdW-DF2 force constants of an adsorbate by finite differences in the DFT code (89 atoms): 1,183 s on 16 vCPUs (AMD EPYC)."]}